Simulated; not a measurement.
{"subject": "Diffusion of one Mg adatom on bare β-Mo₂N(001)", "series": ["Adatoms on bare β-Mo₂N(001), in which the adatom changes", "Mg adatoms on bare faces of compounds and semiconductors, in which the substrate changes"], "substrate": "The cell has Mo₆₄N₃₂ and one adatom, in 12.01 × 12.01 Å at 90°, and is 21.9 Å high. The slab was cut from the bulk crystal, with 4 atomic layers. The lowest 2 are held at the bulk's places. The best arrangements from annealing with the learned potential PET-MAD-S were at most 0.01 eV lower in DFT. Its lattice constants are r²SCAN+rVV10's. In r²SCAN+rVV10 this slab is slightly lower with weak magnetic moments, which may be an artefact of the functional. The clean slab was relaxed in each semilocal method, also from one random shake, which found nothing lower by over 0.02 eV.", "method": {"rev-vdW-DF2": "Plane-wave PAW in the DFT code, with a cutoff of 510 eV (the middle of a smooth one), 3 × 3 k-points centred on Γ, Gaussian smearing of 0.15 eV extrapolated to zero, and a dipole correction. Sites and saddles were run without spin, unless a test of each found a lower magnetic state. Each site and saddle is converged to 0.03 eV/Å on DFT's own forces, and each saddle's DFT curvature along its path is negative or nearly zero, unless a doubt says otherwise. Forces had an SCF tolerance of 1e-6 eV an atom, which is looser than the default. Each energy had the default, and the program's search for lower electronic states. In a magnetic slab that search keeps the order of the slab's moments.", "r²SCAN+rVV10": "Converged in the same way in the same cell, with a cutoff of 510 eV. Its points began at rev-vdW-DF2's, and it had no search of its own for other sites or paths.", "RPBE": "Converged in the same way in the same cell, with a cutoff of 510 eV. Its points began at rev-vdW-DF2's, and it had no search of its own for other sites or paths.", "search": "The learned potential PET-MAD-S v1.6.0 and then PET-OMAD-S v1.0.0, corrected to this case's 19 rev-vdW-DF2 points, proposed the structures. From 9 unlike places it found 2 sites and traced 1 path between sites. Exchange with the surface's atoms isn't covered. Every energy here is DFT's, but which sites a saddle joins, and the stability of each point in other directions, rest on that corrected potential.", "left_out": "The energies have no zero-point or thermal part, and no spin–orbit coupling. The cell is neutral, and the surface has no defects but those named."}, "known_errors": ["Against 87 measured barriers on flat faces, mostly of metals, r²SCAN+rVV10's median error is 26% (0.08 eV), more often too high than too low, which misses our mark of 20%. Between cases that share an adatom or a substrate and differ by over 0.1 eV, it has the right order in 169 of 186 pairs, with a mean error of 47% of the mean difference. The measurements have errors too, and those of different laboratories sometimes differ severalfold. Only 9 of them aren't on metals (Ge(001), Si(001), TiO2(110), graphene), and there the median error is 31% (0.09 eV), or 26% in PBEsol.", "Against 26 measured adsorption energies of metal atoms, nearly all on metals, r²SCAN+rVV10's median error is 26% (0.53 eV; always guessing the measured median gives 15%), and it binds too strongly in 21. That misses our mark of 10%.", "A harder search from other starts, begun on another potential, was made for 19 random cases of this sort (4 slower ones, on the less symmetric faces above all, had not ended, and may do worse). It changed 1 of 18 barriers by over 0.03 eV (+0.12 eV), and 3 more had a value in only one of the searches. Rearranged structures are only met by chance, and it met one over 0.1 eV below the usual search's lowest in 4 of those cases. In one its lowest site was 0.1 eV (3%) lower.", "Thicker or wider slabs of this sort weren't tried with an adatom."], "meanings": "An adsorption energy is from the clean slab and the free atom, and is negative where the atom binds. A barrier for hopping is the highest saddle on the lowest route that was found from the adatom's lowest site to a copy of it, less that site's energy. A structure counts as rearranged, and not as a site, if an atom of the slab has left its place, or if the adatom lies over 2 Å below where it would touch the slab from above (by covalent radii).", "doubts": ["Some of these results are doubtful; see the notes after them."], "energies_eV": {"barrier for hopping, in the easiest direction": {"rev-vdW-DF2": 0.363, "r²SCAN+rVV10": 0.435, "RPBE": 0.319}, "adsorption energy": {"rev-vdW-DF2": -1.601, "r²SCAN+rVV10": -1.861, "RPBE": -1.151}}, "agreement_between_methods": ["The barrier for hopping spans 0.116 eV among these 3 methods, or 31% of their mean size.", "The adsorption energy spans 0.710 eV among these 3 methods, or 46% of their mean size.", "They agree on the sign of each energy that more than one of them gives."], "rates_per_second": {"about": "At 25, 100, 250 and 400 °C, for crossing one copy of that saddle from the site that its barrier counts from, by transition-state theory with no tunnelling or recrossing. Every method takes rev-vdW-DF2's prefactors, which treat the adatom alone, on a held slab, as a quantum harmonic oscillator. The prefactors haven't been checked against measurements, and an error of 0.1 eV in a barrier changes a rate 49-fold at 25 °C and 5.6-fold at 400 °C.", "hopping, in the easiest direction": {"prefactor": "5.6e12, 5.6e12, 5.5e12, 5.5e12 (from vibrations of 4.0, 4.8 and 5.7 THz at the site, and 3.4 and 5.8 THz across the saddle)", "rev-vdW-DF2": "4.1e6, 7.0e7, 1.8e9, 1.1e10", "r²SCAN+rVV10": "2.5e5, 7.4e6, 3.6e8, 3.0e9", "RPBE": "2.3e7, 2.7e8, 4.7e9, 2.2e10", "fastest_over_slowest": "91, 37, 13, 7.4"}}, "routes_in_rev-vdW-DF2": {"barrier for hopping, in the easiest direction": "Routes of this height span the whole plane. On the corrected potential one of them has 2 moves, of 3.0 and 3.0 Å, and advances by (3.0, 3.0) Å."}, "sites_and_saddles_in_rev-vdW-DF2": {"lowest site": {"nearest_neighbours_A": "2 Mo at 2.91, 2 Mo at 2.93", "height_over_the_clean_slab's_outermost_atom_A": 1.7, "most_displaced_atom_of_the_slab": "N, by 0.06 Å", "adatom's_Bader_charge_e": 0.86, "adatom's_Hirshfeld_moment_muB": 0.0, "change_in_the_work_function_eV": -0.16, "atoms_around_the_adatom_A": "Mg 0.00 0.00 0.00; Mo 1.52 -1.51 -1.97; Mo -1.51 1.52 -1.97; Mo -1.49 -1.49 -2.04; Mo 1.49 1.49 -2.04; N 0.01 -3.04 -1.75; N 3.04 -0.01 -1.75; N -3.04 0.01 -1.75; N -0.01 3.04 -1.75; Mo 0.00 0.00 -3.75"}, "saddle of the hop": {"energy_over_the_lowest_site_eV": 0.363, "nearest_neighbours_A": "1 N at 2.71, 1 Mo at 2.80, 1 Mo at 2.89", "height_over_the_clean_slab's_outermost_atom_A": 2.07, "most_displaced_atom_of_the_slab": "N, by 0.09 Å", "adatom's_Bader_charge_e": 0.69, "adatom's_Hirshfeld_moment_muB": 0.0, "change_in_the_work_function_eV": -0.25, "adatom's_rough_share_of_the_motion_along_the_path": 0.98, "atoms_around_the_adatom_A": "Mg 0.00 0.00 0.00; N -0.15 1.63 -2.16; Mo 1.38 0.11 -2.43; Mo -1.69 0.09 -2.35; N 2.89 -1.41 -2.11; Mo 1.37 -2.89 -2.36; N -3.17 -1.40 -2.08; Mo -1.64 -2.89 -2.44; Mo 1.39 3.13 -2.36"}, "other site 1": {"energy_over_the_lowest_site_eV": 0.113, "nearest_neighbours_A": "1 N at 2.13, 1 Mo at 3.05, 2 Mo at 3.06, 1 Mo at 3.11", "height_over_the_clean_slab's_outermost_atom_A": 1.86, "most_displaced_atom_of_the_slab": "N, by 0.27 Å", "adatom's_Bader_charge_e": 0.83, "adatom's_Hirshfeld_moment_muB": 0.0, "change_in_the_work_function_eV": -0.09, "atoms_around_the_adatom_A": "Mg 0.00 0.00 0.00; N -0.03 0.03 -2.13; Mo 1.47 -1.48 -2.23; Mo 1.53 1.58 -2.13; Mo -1.58 -1.53 -2.13; Mo -1.53 1.53 -2.23; Mo -0.03 0.03 -4.17"}}, "clean_surface": {"work_function_eV": {"rev-vdW-DF2": 4.14, "r²SCAN+rVV10": 3.77, "RPBE": 3.64}, "top_layer's_d_band_centre_from_the_Fermi_level_eV": {"rev-vdW-DF2": {"Mo": -0.27}}, "largest_Hirshfeld_moment_of_an_atom_muB": {"rev-vdW-DF2": 0.0, "r²SCAN+rVV10": 0.51, "RPBE": 0.0}}, "free_atom": {"moment_muB": {"rev-vdW-DF2": 0.0, "r²SCAN+rVV10": 0.0, "RPBE": 0.0}}, "notes_on_the_results": {"doubts": ["The clean slab is magnetic in r²SCAN+rVV10 (up to 0.51 μB on an atom), but not in rev-vdW-DF2 and RPBE. That magnetism may be an error of the functional, which its values then carry."]}, "run_times": ["r²SCAN+rVV10 relaxation of a clean slab (96 atoms): 3,805 s on 16 vCPUs (AMD EPYC).", "rev-vdW-DF2 relaxation of a clean slab, 2 runs (96 atoms): 217 to 707 s each on 16 vCPUs (AMD EPYC).", "search for sites and paths on the learned potential PET-MAD-S v1.6.0 (97 atoms): 173 s on 8 vCPUs (AMD EPYC).", "rev-vdW-DF2 single points that steer the search in the DFT code, 3 runs (97 atoms): 171 to 521 s each on 16 vCPUs (AMD EPYC, AMD EPYC 9755, Intel Xeon).", "search for sites and paths on the learned potential PET-OMAD-S v1.0.0, corrected to the DFT points so far, 2 runs (97 atoms): 218 to 226 s each on 8 vCPUs (AMD EPYC).", "rev-vdW-DF2 points that settle a minimum, and its search for lower states, in the DFT code, 2 runs (97 atoms): 1,044 to 1,568 s each on 16 vCPUs (Intel Xeon).", "rev-vdW-DF2 points that settle a saddle, and its search for lower states, in the DFT code (97 atoms): 625 s on 16 vCPUs (AMD EPYC).", "rev-vdW-DF2 single point of a clean slab, with the search for lower states, in the DFT code (96 atoms): 525 s on 16 vCPUs (AMD EPYC).", "rev-vdW-DF2 states of a free atom in the DFT code (1 atoms): 17 s on 8 vCPUs (AMD EPYC).", "rev-vdW-DF2 single points for the adatom's vibrations in the DFT code, 2 runs (97 atoms): 519 to 554 s each on 16 vCPUs (AMD EPYC 9755).", "r²SCAN+rVV10 single point of a clean slab, with the search for lower states, in the DFT code (96 atoms): 1,159 s on 16 vCPUs (AMD EPYC).", "r²SCAN+rVV10 states of a free atom in the DFT code (1 atoms): 47 s on 8 vCPUs (AMD EPYC).", "r²SCAN+rVV10 points that settle a minimum, and its search for lower states, in the DFT code, 2 runs (97 atoms): 778 to 1,720 s each on 32 vCPUs (AMD EPYC, Intel Xeon).", "r²SCAN+rVV10 points that settle a saddle, and its search for lower states, in the DFT code (97 atoms): 718 s on 32 vCPUs (AMD EPYC).", "RPBE relaxation of a clean slab, 2 runs (96 atoms): 234 to 774 s each on 16 vCPUs (AMD EPYC).", "RPBE single point of a clean slab, with the search for lower states, in the DFT code (96 atoms): 645 s on 16 vCPUs (AMD EPYC).", "RPBE states of a free atom in the DFT code (1 atoms): 10 s on 8 vCPUs (AMD EPYC).", "RPBE points that settle a minimum, and its search for lower states, in the DFT code, 2 runs (97 atoms): 704 to 1,183 s each on 16 vCPUs (AMD EPYC).", "RPBE points that settle a saddle, and its search for lower states, in the DFT code (97 atoms): 3,168 s on 16 vCPUs (Intel Xeon)."]}